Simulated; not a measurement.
{"formula": "LaNiO3", "space_group": "Pnma", "property": "surface energy and work function", "of": {"face": "(0 1 0)", "terminations": ["half a plane of O, with Ni at 0.25 Å beneath it as cut", "half a plane of O, with LaO at 1.66 Å beneath it as cut"]}, "method": {"name": "r²SCAN on a slab", "program": "dft", "known_error": "In our r²SCAN tests on four faces of Fe and Ni, work functions were 0.25 to 1.0 eV too low, and Fe's mean surface energy matched measurement; other magnets' are untested."}, "notes": ["The slab was started in the crystal's magnetic order, and no other was tried at the face.", "The surface stress is rough: in our test on one face of a metal, it went from 0.8 to 1.9 N/m with the mesh and the thickness.", "The moments are sizes, for each element's outermost atoms, however deep those lie. Each is within a sphere whose radius is about 0.4 of its atom's shortest bond, so a change in that bond at the face changes the value by that alone.", "The cut leaves half of one plane on each side, and a face that ends in a whole plane can have very different values.", "The cut breaks 27.1 La–O (2.48 to 3.01 Å) and 13.6 Ni–O (1.94 Å) bonds per nm², for the two new faces together.", "The slab's two sides differ, so its energy and stress are their means, and any pair of numbers is in the order of the terminations.", "The slab's atoms weren't shaken in DFT, so any distortion that orders the orbitals at the face may have been missed. In our tests with a U on six faces whose ions have a choice of orbitals, shaking lowered two surface energies, by 12 and 23%.", "The slab is bare and stoichiometric. A learned potential (PET-OMat) chose its cut and starting positions, from which r²SCAN relaxed it, with its middle held. A reconstruction may have been missed, and no other thickness was tried.", "The remaining notes are on the crystal's structure and ground state.", "Without a U, r²SCAN can turn an insulating oxide or halide with moments into a metal.", "r²SCAN can give a metal moments that are too large, or that the real one lacks, and can choose the wrong order."], "caution": "Some of these results are doubtful; see the notes after them.", "values": {"mean_surface_energy_J_per_m2": 1.73, "work_function_eV": [5.48, 5.05], "mean_tensile_surface_stress_averaged_over_directions_N_per_m": 0.9, "outer_atoms_move_out_from_slab_middle_A": [{"O": -0.03}, {"O": -0.31}], "moment_within_spheres_of_topmost_atoms_μB": [{"Ni": 1.17}, {"Ni": 0.95}], "their_moment_within_spheres_in_the_crystal_μB": [{"Ni": 0.98}, {"Ni": 0.98}]}, "structure": {"cell": {"a": 5.393, "b": 7.643, "c": 5.472}, "sites": [["La", "4c", 0.0124, 0.25, 0.4969], ["Ni", "4a", 0, 0, 0], ["O", "4c", 0.4975, 0.25, 0.5606], ["O", "8d", 0.2353, 0.5328, 0.7356]], "relaxed_in": "r²SCAN", "starting_structure": "a calculated one from the Alexandria database", "slab": {"atoms": 80, "thickness_A": 15.3, "surface_cell": {"a": 5.39, "b": 10.94, "gamma": 90.0}}}, "ground_state": {"method": "r²SCAN", "program": "dft", "energy_above_hull_meV_per_atom": 0, "magnetic_order": "ferromagnetic"}, "notes_on_the_results": {"notes": ["In r²SCAN+U (U = 2.4 eV on Ni) the crystal is a metal. Here it's relaxed and cut without the U, which our slabs keep only for closed shells, or for magnets with a clear gap. The slab's d or f electrons may still have settled in other orbitals than the crystal's, which isn't checked directly.", "Another cut of this face gives 1.7 J/m², as the mean of its two sides."]}, "run_times": {"this_property": ["The learned potential PET-OMat, first guess at the structure, which DFT may not use (20 atoms): 13 s on 4 vCPUs (AMD EPYC).", "The learned potential PET-OMat, screening and relaxations of candidate slabs, 5 runs: from 81 s (at most 96 atoms, 1 face) to 4.9 min (at most 96 atoms, 11 faces) on 16 vCPUs (AMD EPYC), summing to 12 min.", "r²SCAN relaxation in a fixed cell, 4 runs (spin-polarised, cell with vacuum): from 1.9 min (40 atoms, 35 k-points, 6 steps) to 9.6 min (80 atoms, 28 k-points, 7 steps) on 16 vCPUs (Intel Xeon), summing to 17 min.", "r²SCAN single point, 8 runs (spin-polarised): from 71 s (20 atoms, 1,040 k-points) to 15 min (80 atoms, 55 k-points, cell with vacuum) on 16 vCPUs, summing to 33 min.", "Together these used 17 vCPU-hours.", "These runs were for 4 cuts of its faces together."]}}